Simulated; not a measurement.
{"formula": "NaTlF4", "space_group": "P3_121", "property": "orbital make-up of the electronic states", "method": {"name": "r²SCAN, with Löwdin's projections of the states", "program": "our DFT code", "known_error": "In our tests on 61 crystals, our DFT code and VASP agreed within 0.05 eV on a centre and 1 point on a share nine times in ten, but another choice of orbitals often changes a share by 10 to 60% of itself, and typically moves a centre by 0.1 eV, or by 0.3 for an early metal's d and 0.7 for a metal's p."}, "notes": ["Our DFT code projects the states on free atoms' orbitals, made orthogonal by Löwdin's method, and our own script averages over energy, so counts and shares are approximate.", "A shell's centre is the mean energy of the middle 80% of its filled states, over all its element's atoms, and its marks are the means around their 10% and 90% points. Its count includes its share of the bonds, so a formally empty shell has one too.", "What a shell has below the lowest energy that is counted, as in the 2s bands of N, O and F, is left out, so its count can be short.", "Energies are from the valence-band top, and states are counted down to −12 eV, or −17 for Tl 6s. A shell may have gaps between its marks, so its centre is a mean and needn't be a level. Weight in a distant band can pull a mark far out, and the centre too.", "The shares of the highest filled and the lowest empty state are means over any states that are degenerate with them. Those within 0.3 eV can differ, since a flatter band nearby can outweigh that state.", "The rest of the states lies in shells that aren't named, such as most elements' outer s, or in no orbital, as between the atoms. Most metals' empty p shells aren't projected on, so their neighbours' counts and shares take in part of that weight.", "These states are calculated without spin–orbit coupling, which would split Tl 6p.", "The remaining notes are on the crystal's structure and ground state.", "The gap of a halide in r²SCAN is typically 25 to 35% too narrow, by our tests."], "structure": {"cell": {"a": 7.622, "c": 9.476}, "sites": [["Na", "6c", 0.1703, 0.5023, 0.3227], ["Tl", "3a", 0.1733, 0, "1/3"], ["Tl", "3a", 0.66, 0, "1/3"], ["F", "6c", 0.0051, 0.155, 0.4148], ["F", "6c", 0.0208, 0.6902, 0.4207], ["F", "6c", 0.1466, 0.4822, 0.5732], ["F", "6c", 0.1845, 0.4881, 0.072]], "relaxed_in": "r²SCAN", "starting_structure": "a calculated one from the Materials Cloud three-dimensional crystals database, as copied in the data set Massive Atomic Diversity"}, "values": {"filled_shells": {"Tl 6s": {"electrons_per_atom": 0.6, "centre_eV": -4.45, "lower_mark_eV": -5.0, "upper_mark_eV": -3.5}, "Tl 6p": {"electrons_per_atom": 0.5, "centre_eV": -2.42, "lower_mark_eV": -3.0, "upper_mark_eV": -1.5}, "F 2p": {"electrons_per_atom": 5.6, "centre_eV": -1.31, "lower_mark_eV": -3.4, "upper_mark_eV": -0.3}}, "shares_within_0.3_eV_of_the_valence_band_top_percent": {"F 2p": 96, "the rest": 4}, "shares_within_0.3_eV_of_the_conduction_band_bottom_percent": {"Tl 6s": 46, "F 2p": 26, "Tl 6p": 1, "the rest": 27}, "shares_of_the_highest_filled_state_percent": {"F 2p": 93, "the rest": 6}, "shares_of_the_lowest_empty_state_percent": {"Tl 6s": 45, "F 2p": 23, "the rest": 31}}, "ground_state": {"method": "r²SCAN", "program": "our DFT code", "energy_above_hull_meV_per_atom": 0, "magnetic_order": "none"}, "run_times": {"this_property": ["Our DFT code, r²SCAN single point with density of states (36 atoms, 48 k-points, 486-point k-mesh for the density of states): 75 s on 16 vCPUs (AMD EPYC)."]}}